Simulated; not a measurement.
{"formula": "UP2S6", "space_group": "P4_2/m", "property": "Bader charges", "method": {"name": "r²SCAN+rVV10, with Bader's analysis of the density", "program": "our DFT code", "known_error": "In our tests on over 100 crystals, our DFT code's and VASP's mean charges of an element differed by 0.01 e in the median, and by about 0.3 e at most, in perchlorates, where our DFT code's match a calculation with all the electrons."}, "notes": ["A Bader charge is not an oxidation state: in a salt it's usually smaller, and in an alloy it also counts how the atoms share the space.", "Our own script averages the atoms' charges, and gives any maximum of the density on a bond between two like atoms of a non-metal or metalloid to those atoms.", "The values leave out spin–orbit coupling.", "The remaining notes are on the crystal's structure and ground state.", "A partly filled 5f shell has several states in r²SCAN, and a calculation can end in one that is up to 0.1 eV per atom above the lowest, with another gap and another ranking of the magnetic orders.", "The ground state's moments on uranium are the spins alone, without the orbital moments that spin–orbit coupling brings. The real moments on uranium, and their order, may be quite different, or they may vanish.", "r²SCAN puts the filled 5f levels of uranium too high and the empty ones too low, so the real gap may be much wider than r²SCAN's.", "The ground state's two gaps alone don't show whether spin–orbit coupling has inverted the bands.", "With spin–orbit coupling a gap in r²SCAN+rVV10 is usually too narrow, unless the bands are inverted, so it needn't be nearer the real one than the gap without.", "r²SCAN+rVV10 can choose the wrong magnetic order, or give one to a crystal that really has none."], "structure": {"cell": {"a": 6.825, "c": 9.769}, "sites": [["U", "2e", 0, 0, 0.25], ["P", "4j", 0.0597, 0.3467, 0], ["S", "4j", 0.1831, 0.8271, 0], ["S", "8k", 0.218, 0.3203, 0.1731]], "relaxed_in": "r²SCAN+rVV10", "starting_structure": "a calculated one from the Materials Project"}, "values": {"mean_charges_e": {"U": 2.15, "P": 1.34, "S": -0.8}, "mean_basin_volumes_Å3": {"U": 19.1, "P": 10.7, "S": 30.1}}, "ground_state": {"method": "r²SCAN+rVV10", "program": "our DFT code", "energy_above_hull_meV_per_atom": 0, "magnetic_order": "ferromagnetic"}, "notes_on_the_results": {"notes": ["The basins leave out 3% of the cell, where the density is under 0.001 electrons per bohr³."]}, "run_times": {"this_property": ["Our DFT code, r²SCAN+rVV10 single point with Bader charges (18 atoms, 96 k-points, spin-polarised): 40 s on 16 vCPUs (AMD EPYC)."]}}